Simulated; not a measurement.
{"series": "Si vacancy at the dislocations of Si", "what_changes": "the dislocation", "about": "These values are gathered from the members' own records, and the series may have further members that aren't given here. A pair of members is compared in the methods that have both. The methods disagree on it if two put it in opposite orders, each by more than any stated margin, and it's otherwise too close to tell if one is within that margin. Signs are counted likewise. A percentage is null where the mean size is within the margin. Agreement between methods doesn't show that they're right.", "quantities": [{"quantity": "the binding energy at the best place found, with the Fermi level at mid-gap unless a note says otherwise, in eV (positive for attraction)", "methods_and_checks": ["Plane-wave PAW DFT, on periodic arrays of dislocations 1 to 4 nm apart. r²SCAN relaxed the structures, and the other methods are single points. This kind of calculation missed its small check against measurements. In Si, r²SCAN binds neutral O 44% and neutral B 90% more strongly than measured, and neutral Au 53% more weakly, though measurements average over sites. A weaker check of sites, mostly against images of nitride alloys, passed with 9 of 10: in eight cases in GaN, AlN and diamond (four from one experiment) r²SCAN puts the solute on the observed side of the core, as its size alone would, and in GaN it picks the dislocation that gathers more Al, but not the one that gathers more Mg. Binding energies in other hosts, and the charge levels, are unchecked."], "members": [{"member": "30° Shockley partial", "r²SCAN": 1.72, "HSE06": 1.83, "dielectric-dependent r²SCAN hybrid": 1.81}, {"member": "90° Shockley partial (double period)", "r²SCAN": 2.02, "HSE06": 2.14, "dielectric-dependent r²SCAN hybrid": 2.12}, {"member": "90° Shockley partial (single period)", "note": "Its record lists doubts.", "r²SCAN": 2.59, "HSE06": 2.73, "dielectric-dependent r²SCAN hybrid": 2.7}, {"member": "Frank partial of interstitial type", "r²SCAN": 2.67, "HSE06": 2.7, "dielectric-dependent r²SCAN hybrid": 2.76}, {"member": "Frank partial of vacancy type", "note": "Its record lists doubts.", "r²SCAN": 2.83, "HSE06": 2.85, "dielectric-dependent r²SCAN hybrid": 2.91}, {"member": "perfect 60° dislocation (glide set)", "note": "In r²SCAN the clean cell would itself take up charge at that Fermi level, so the neutral line isn't the true reference there.", "r²SCAN": 3.44, "HSE06": 3.64, "dielectric-dependent r²SCAN hybrid": 3.59}, {"member": "Lomer edge dislocation", "note": "Its record lists doubts.", "r²SCAN": 2.09, "HSE06": 2.23, "dielectric-dependent r²SCAN hybrid": 2.15}, {"member": "perfect screw dislocation (glide set)", "note": "Its record lists doubts.", "r²SCAN": 2.45, "HSE06": 2.6, "dielectric-dependent r²SCAN hybrid": 2.57}], "agreement": {"margin": 0.03, "all methods": {"on_each_member's_sign": {"agree": 8, "disagree": 0}, "on_each_pair's_order": {"agree": 26, "disagree": 0, "too_close_to_tell": 2}}, "HSE06 against r²SCAN": {"on_each_member's_sign": {"agree": 8, "disagree": 0}, "on_each_pair's_order": {"agree": 27, "disagree": 0, "too_close_to_tell": 1}, "mean_difference": 0.114, "mean_absolute_difference_as_percent_of_the_mean_size": 4.6, "mean_absolute_difference_in_changes_between_members_as_percent_of_their_mean_size": 11.0}, "dielectric-dependent r²SCAN hybrid against r²SCAN": {"on_each_member's_sign": {"agree": 8, "disagree": 0}, "on_each_pair's_order": {"agree": 27, "disagree": 0, "too_close_to_tell": 1}, "mean_difference": 0.1, "mean_absolute_difference_as_percent_of_the_mean_size": 4.0, "mean_absolute_difference_in_changes_between_members_as_percent_of_their_mean_size": 5.0}}}]}